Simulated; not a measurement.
{"formula": "BaCaVF7", "space_group": "P2_1/c", "property": "Bader charges", "method": {"name": "r²SCAN+U (U = 1 eV on V), with Bader's analysis of the density", "program": "our DFT code", "known_error": "In our tests on over 100 crystals, our DFT code's and VASP's mean charges of an element differed by 0.01 e in the median, and by about 0.3 e at most, in perchlorates, where our DFT code's match a calculation with all the electrons."}, "notes": ["Sites are numbered by element in the order of the structure's list, and are given only where an element's atoms differ by 0.05 e or more.", "A Bader charge is not an oxidation state: in a salt it's usually smaller, and in an alloy it also counts how the atoms share the space.", "Our own script averages the atoms' charges, and gives any maximum of the density on a bond between two like atoms of a non-metal or metalloid to those atoms.", "The remaining notes are on the crystal's structure and ground state.", "In our tests on five chlorides and bromides, the gap in r²SCAN with a U was up to 1.5 eV too narrow. We have tested no fluoride, whose gap may be several eV too narrow.", "r²SCAN+U can choose the wrong magnetic order, or give one to a crystal that really has none."], "caution": "The crystal's structure or ground state is in some doubt; see the notes after the results.", "values": {"mean_charges_e": {"Ba": 1.76, "Ca": 1.69, "V": 2.11, "F": -0.79}, "charges_of_unlike_sites_e": {"F1": -0.78, "F2": -0.83, "F3": -0.8, "F4": -0.78, "F5": -0.77, "F6": -0.79, "F7": -0.8}, "mean_basin_volumes_Å3": {"Ba": 24.0, "Ca": 11.6, "V": 7.8, "F": 14.2}}, "structure": {"cell": {"a": 5.57, "b": 10.869, "c": 9.44, "beta": 92.04}, "sites": [["Ba", "4e", 0.2295, 0.1549, 0.476], ["Ca", "4e", 0.2174, 0.5731, 0.3642], ["V", "4e", 0.3036, 0.6532, 0.7051], ["F", "4e", 0.0246, 0.7371, 0.7726], ["F", "4e", 0.1047, 0.5206, 0.1458], ["F", "4e", 0.151, 0.5102, 0.6086], ["F", "4e", 0.2218, 0.7356, 0.5278], ["F", "4e", 0.4031, 0.5568, 0.8632], ["F", "4e", 0.4118, 0.1084, 0.8971], ["F", "4e", 0.4985, 0.7047, 0.2787]], "relaxed_in": "r²SCAN+U (U = 1 eV on V)", "starting_structure": "a calculated one from the Alexandria database"}, "ground_state": {"method": "r²SCAN+U", "program": "our DFT code", "energy_above_hull_meV_per_atom": 30, "magnetic_order": "ferromagnetic", "kind_of_order_is_decided_in_this_method": false}, "notes_on_the_results": {"notes": ["The remaining notes are on the crystal's structure and ground state.", "The magnetic order is undecided, since the lowest states are too close to rank with confidence."]}, "run_times": {"this_property": ["Our DFT code, r²SCAN+U single point with Bader charges (40 atoms, 72 k-points, spin-polarised): 4.0 min on 16 vCPUs (Intel Xeon)."]}}